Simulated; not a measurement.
{"material": "P4/nmm LaOF(100) on Pm-3m FeCo(110)", "what": "A dielectric film's permittivity, and the inverse capacitance of its ideal interface, calculated in r²SCAN+rVV10", "check_against_measurements": "The interface capacitance from this method failed its check against measurements, so it is only an ideal, abrupt interface's and shouldn't be taken for a real device's. On six measured capacitors it did worse than guessing, being about 60 m²/F too low for two of amorphous Al₂O₃, for which sapphire stood in, and from 7 too low to 9 too high for the others. The permittivities were far better than guessing, but also missed the bars that were set beforehand: the static one through a few crystals with soft modes, and the electronic one narrowly.", "cell": {"method": "Both lattices are from r²SCAN+rVV10 in VASP, and the electrode is strained to fit the film. This is the pair's smallest fit, whose faces needn't be those that would grow. The learned potential PET-MAD, with D3's dispersion, relaxed 32 placings and chose the endings and how the two lie. The potential has no spin, so it held the electrode rigid, with stand-ins for any Fe or Co. r²SCAN+rVV10 in our DFT code then relaxed the stack to 0.01 eV/Å, within any symmetry that it nearly had, and with the electrode's last 3 Å held where that potential left it. In DFT the electrode started as a ferromagnet. It wasn't searched for unstable modes, and nothing tests whether the two would react.", "film": {"bulk_lattice_lengths_A": [4.059, 4.059, 5.797], "atoms": 33, "thickness_between_outer_atoms_A": 20.5, "plane_at_the_interface_before_relaxing": "1 La and 1 O and 1 F"}, "electrode": {"bulk_lattice_lengths_A": [2.828, 2.828, 2.828], "atoms": 20, "thickness_between_outer_atoms_A": 8.2, "plane_at_the_interface_before_relaxing": "2 Fe and 2 Co", "strain_in_the_plane": "+2.5% and +1.5%"}, "shortest_distance_across": "1.95 Å, from the electrode's Fe to the film's O"}, "definitions": "The permittivity is along the film's normal. For a film of thickness t, 1/C per area is t/(ε ε₀) plus this one interface's inverse capacitance, and a capacitor's other interface adds its own. t counts from where the film would begin if all its atoms had the density of its middle, and each Å by which that plane is moved into the film adds 11.29/ε m²/F. A negative value only means that the film acts thinner than t. The added oxide thickness is the same quantity in Å of SiO₂. The electrode's imperfect screening is included. A small part of that, the Fermi level's rise within its bands, was worked out from its levels outside the program. Here t counts from 1.12 Å above the electrode's highest atom. Our DFT code's own output counts t from the input's dielectric_boundary, midway between the two sides, and lacks that small part, so it prints another value.", "with_relaxed_ions": {"method": "r²SCAN+rVV10, on 7×5 k-points with 0.15 eV of Gaussian smearing. A charged sheet over the film draws in 3×10¹² electrons per cm², and the values come from a straight line through the potential's change in the film. The ions relax in its field, at 0 K, with the film free along its normal and in shear but clamped in its plane. Constant forces cancel those that the first relaxation left.", "program": "Our DFT code (PAW, 500 eV)", "known_error": "The permittivity was a median of 4% from measurements at room temperature, on 39 crystals, but four of the five measured above 30 came out 18 to 110% too high. The inverse capacitance failed its check, and in trials on about 40 stacks a thicker film, a tighter relaxation or an electrode's finer k-mesh moved it by up to 0.8 m²/F, but for one that then fell into another structure.", "moment_of_the_cell_bohr_magnetons": 47.3, "errors_from_the_lines_bend_and_any_leak_alone": {"permittivity": 0.02, "inverse_capacitance_m2_per_F": 0.01}, "static_permittivity": 15.0, "inverse_interface_capacitance_m2_per_F": 0.2, "added_oxide_thickness_A": 0.1}, "with_frozen_ions": {"method": "r²SCAN+rVV10, on 7×5 k-points with 0.15 eV of Gaussian smearing. A charged sheet over the film draws in 3×10¹² electrons per cm², and the values come from a straight line through the potential's change in the film. The ions are frozen.", "program": "Our DFT code (PAW, 500 eV)", "known_error": "The permittivity was 5% too high on average, against 36 measured crystals. This inverse capacitance wasn't compared with measurements. A k-mesh twice as fine moved it by up to 0.3 m²/F on ten electrodes. VASP repeated it within 0.5 on five of the six stacks that had a value in both codes.", "moment_of_the_cell_bohr_magnetons": 47.3, "errors_from_the_lines_bend_and_any_leak_alone": {"permittivity": 0.0009, "inverse_capacitance_m2_per_F": 0.009}, "electronic_permittivity": 3.55, "inverse_interface_capacitance_m2_per_F": -0.4, "added_oxide_thickness_A": -0.1}, "bulk_crystal": {"method": "The dielectric response of the film's bulk crystal in r²SCAN+rVV10, along the film's normal, at 0 K and in a fixed cell", "program": "our DFT code", "known_error": "Against measurements, the electronic value was 5% too high on average (41 crystals). The static one was a median of 5% off (43), but up to 60% too high where a mode is soft, and over three times too high in rutile.", "pressure_at_this_lattice_GPa": 0.3, "static_permittivity": 14.9, "electronic_permittivity": 3.55}, "structure": {"about": "As relaxed above. The first 33 atoms are the film's.", "cell_in_the_plane_A": [[4.059, 0.0], [0.0, 5.797]], "symbols": "La O F La O F La O F La O F La O F La O F La O F La O F La O F La O F La O F Fe Co Fe Co Fe Co Fe Co Fe Co Fe Co Fe Co Fe Co Fe Co Fe Co", "positions_A": "2.03 1.50 36.48; 0.00 0.35 36.60; 0.00 3.09 36.54; 4.06 4.76 34.69; 2.03 0.23 34.61; 2.03 3.10 34.58; 2.03 1.45 32.54; 4.06 5.99 32.58; 0.00 3.10 32.57; 0.00 4.73 30.55; 2.03 0.19 30.53; 2.03 3.09 30.53; 2.03 1.44 28.50; 0.00 0.18 28.50; 0.00 3.08 28.51; 0.00 4.72 26.47; 2.03 0.18 26.47; 2.03 3.08 26.47; 2.03 1.43 24.44; 0.00 0.18 24.44; 0.00 3.08 24.44; 0.00 4.73 22.39; 2.03 0.18 22.41; 2.03 3.08 22.41; 2.03 1.45 20.40; 4.06 0.20 20.36; 4.06 3.10 20.37; 4.06 4.75 18.29; 2.03 0.20 18.33; 2.03 3.13 18.43; 2.03 1.54 16.43; 4.06 0.20 16.14; 4.06 3.00 16.56; 4.06 3.06 6.00; 2.03 4.51 6.00; 2.03 3.06 7.96; 4.06 4.51 7.96; 4.06 3.06 9.95; 2.03 4.51 9.92; 2.03 3.08 11.89; 4.06 4.52 11.92; 4.06 3.02 13.87; 2.03 4.50 13.77; 4.06 0.16 6.00; 2.03 1.61 6.00; 2.03 0.16 7.96; 4.06 1.61 7.96; 4.06 0.16 9.95; 2.03 1.61 9.92; 2.03 0.13 11.91; 4.06 1.59 11.91; 4.06 0.17 14.18; 2.03 1.63 13.69"}, "run_times": ["structure search with the learned potential PET-MAD and D3 (53 atoms): 138 s on 16 vCPUs (AMD EPYC).", "r²SCAN+rVV10 relaxation of the stack in our DFT code (53 atoms): 632 s on 16 vCPUs (AMD EPYC).", "r²SCAN+rVV10 gating of the stack with frozen ions in our DFT code (53 atoms): 667 s on 16 vCPUs (AMD EPYC).", "r²SCAN+rVV10 gating of the stack with relaxed ions in our DFT code (53 atoms): 2,012 s on 32 vCPUs (AMD EPYC).", "r²SCAN+rVV10 dielectric response of the bulk crystal in our DFT code (6 atoms): 29 s on 16 vCPUs (AMD EPYC)."]}